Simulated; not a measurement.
{"formula": "BaCuSi4O10", "space_group": "P4/ncc", "property": "band gap and magnetic moments under pressure", "method": {"name": "r²SCAN, from cells of slightly less and more volume with the shape and atoms relaxed, at 0 K", "program": "dft", "known_error": "In our tests of r²SCAN on nine mostly stiff crystals without moments, the gap's dE/d ln V was on average 1.0 eV from the measured one and its dE/dP 7 meV per GPa, though a soft crystal's error per GPa can be many times that, and those tests say nothing of a magnet's slopes."}, "notes": ["The remaining notes are on the crystal's structure and ground state.", "r²SCAN can choose the wrong magnetic order, or give one to a crystal that really has none."], "caution": "Some of these results are doubtful; see the notes after them.", "values": {"gap_slope_with_pressure_meV_per_GPa": 10.8, "gap_slope_with_log_volume_eV": -0.95, "least_direct_gap_slope_with_log_volume_eV": -2.42, "log_moment_slope_with_log_volume": 0.02, "hydrostatic_bulk_modulus_GPa": 88.1}, "structure": {"origin_choice": 2, "cell": {"a": 7.452, "c": 16.291}, "sites": [["Ba", "4b", 0.75, 0.25, 0], ["Cu", "4c", 0.25, 0.25, 0.0954], ["Si", "16g", 0.016, 0.0629, 0.3455], ["O", "8f", 0.527, 0.473, 0.25], ["O", "16g", 0.0006, 0.2218, 0.8637], ["O", "16g", 0.0283, 0.1178, 0.0911]], "relaxed_in": "r²SCAN", "starting_structure": "a measured one from the Crystallography Open Database"}, "ground_state": {"method": "r²SCAN", "program": "dft", "energy_above_hull_meV_per_atom": 4, "band_gap_eV": 2.16, "magnetic_order": "ferromagnetic", "kind_of_order_is_decided_in_this_method": false}, "notes_on_the_results": {"notes": ["With 2% less and more volume (steps of 0.02 in ln V), and the shape and atoms relaxed, in the same magnetic order, the pressure changes by +1.85 and −1.68 GPa, which is a bulk modulus of 88.1 GPa. Each 1% of volume changes a by 0.16% and c by 0.68%.", "The r²SCAN gap changes by +18 meV when squeezed and by −20 meV when stretched, so dE/d ln V is −0.95 eV and dE/dP is 10.8 meV per GPa.", "The least direct gap changes by +47 meV when squeezed and by −50 meV when stretched, so its dE/d ln V is −2.42 eV and its dE/dP is 27.5 meV per GPa.", "The integral of the spin density's size, which is 0.07 μB per atom, changes by −0.03% when squeezed and by +0.04% when stretched, so d ln m/d ln V is 0.02. The net moment doesn't change.", "A slope of under 1 eV in the volume is within the method's error, so even its sign is unsure.", "The remaining notes are on the crystal's structure and ground state.", "The magnetic order is undecided, since the lowest states are too close to rank with confidence.", "Without a U, the gap in r²SCAN of a compound with moments on an open d shell can be several times too narrow."]}, "run_times": {"this_property": ["r²SCAN relaxation in a fixed cell, 5 runs (64 atoms, 75 k-points, spin-polarised): from 71 s (2 steps) to 2.4 min (5 steps) on 16 vCPUs (AMD EPYC), summing to 8.8 min.", "r²SCAN single point with band energies, 3 runs (64 atoms, 75 k-points, bands at 19 k-points, spin-polarised): 49 to 86 s each on 16 vCPUs (AMD EPYC), summing to 3.5 min.", "Together these used 3.3 vCPU-hours."]}}